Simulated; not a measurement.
{"formula": "AgBi2CuO2Se2", "space_group": "P-4m2", "property": "band gap", "method": {"name": "HSE06, without phonons or spin–orbit coupling, but for the values that name the coupling", "program": "dft", "known_error": "In our tests on 56 compounds of Tl, Pb or Bi, HSE06 without spin–orbit coupling missed the measured gap by 0.5 eV on average, and was usually too wide."}, "notes": ["HSE06's band edges were sought on its k-mesh, at points where the ground state's bands lie at or near their edges, and where its own levels pointed to a narrower gap. So a place that symmetry doesn't fix is usually taken from those bands, and is only rough.", "The change that spin–orbit coupling makes to the gap is from HSE06 made self-consistent with it.", "In our tests on 16 gaps under 4 eV, HSE06 with the coupling was 0.2 eV narrower than measured on average, and it can be 1 eV narrower in an ionic crystal.", "Coordinates of k are in the reciprocal axes of the conventional cell.", "The remaining notes are on the crystal's structure and ground state.", "r²SCAN binds monovalent Cu in oxides too weakly against divalent Cu and the metal, by about 0.1 eV for each Cu atom in our test against measurement. So it makes Cu₂O unstable against CuO and Cu, though the real one is stable.", "The ground state's two gaps alone don't show whether spin–orbit coupling has inverted the bands."], "structure": {"cell": {"a": 3.949, "c": 9.36}, "sites": [["Ag", "1a", 0, 0, 0], ["Bi", "2g", 0, 0.5, 0.367], ["Cu", "1b", 0.5, 0.5, 0], ["O", "1c", 0.5, 0.5, 0.5], ["O", "1d", 0, 0, 0.5], ["Se", "2g", 0, 0.5, 0.8104]], "relaxed_in": "r²SCAN", "starting_structure": "a calculated one from the Open Quantum Materials Database"}, "values": {"band_gap_eV": 1.15, "gap_type": "indirect", "valence_top_at": "near k = (0.19, 0.19, 0)", "conduction_bottom_at": "Z", "least_direct_gap_eV": 1.35, "least_direct_gap_at": "Z", "band_gap_with_spin_orbit_eV": 0.83, "least_direct_gap_with_spin_orbit_eV": 0.93}, "ground_state": {"method": "r²SCAN", "program": "dft", "energy_above_hull_meV_per_atom": 27, "band_gap_eV": 0.65, "band_gap_with_spin_orbit_eV": 0.39, "magnetic_order": "none"}, "run_times": {"this_property": ["HSE06 single point with band energies (8 atoms, 147 k-points, bands at 5 k-points): 35 s on 16 vCPUs (AMD EPYC).", "HSE06+SOC single point with band energies (8 atoms, 147 k-points, bands at 2 k-points): 3.2 min on 32 vCPUs (AMD EPYC).", "Together these used 1.9 vCPU-hours."]}}